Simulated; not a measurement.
{"formula": "Y2Ni2Sn3", "space_group": "Cmcm", "property": "Mössbauer parameters", "of": {"nucleus": "119Sn"}, "method": {"name": "r²SCAN", "program": "dft", "known_error": "In our tests its isomer shifts missed 27 measured ones by 0.12 mm/s on average, and its splittings were typically a quarter off, and too large for tin(II)."}, "notes": ["The parameters are for atoms at rest. Velocities are for the γ ray of 23.87 keV. The splitting has the sign of eQVzz, for the excited level's tabulated quadrupole moment Q of −132 mb (Stone, IAEA, INDC(NDS)-0833, 2021). A site's number counts its element's sites in the structure's order.", "The isomer shift is against CaSnO₃ or SnO₂, from the density at the nucleus by a straight line that is fitted to the measured shifts of 27 sites. How well it ranks similar crystals hasn't been tested.", "Spin–orbit coupling is left out, which can move the gradients at and beside Sn. In our tests it moved some heavy elements' by next to nothing, and Bi's in Bi₂Se₃ by over half.", "Where the asymmetry is near 1, the signs and Vzz's axis say little."], "structure": {"cell": {"a": 4.387, "b": 19.128, "c": 7.066}, "sites": [["Y", "4c", 0, 0.0397, 0.25], ["Y", "4c", 0, 0.8351, 0.25], ["Ni", "8f", 0, 0.2946, 0.5535], ["Sn", "4c", 0, 0.2164, 0.25], ["Sn", "8f", 0, 0.4253, 0.0455]], "relaxed_in": "r²SCAN", "starting_structure": "a guess, made by putting other elements into a known structure and scaling its cell"}, "values": {"sites": {"Sn1": {"isomer_shift_mm_per_s": 1.57, "quadrupole_splitting_mm_per_s": 1.08, "Vzz_1e21_V_per_m2": -11.4, "asymmetry": 0.94, "Vzz_axis": "along a"}, "Sn2": {"isomer_shift_mm_per_s": 1.92, "quadrupole_splitting_mm_per_s": 1.06, "Vzz_1e21_V_per_m2": -12.8, "asymmetry": 0.01, "Vzz_axis": "along a"}}, "mean_isomer_shift_mm_per_s": 1.81}, "ground_state": {"method": "r²SCAN", "program": "dft", "energy_above_hull_meV_per_atom": 62, "magnetic_order": "none"}, "notes_on_the_results": {"notes": ["By Löwdin's projections, Sn1's valence shell holds 1.40 s and 3.16 p electrons, of which the p orbital along the axis of Vzz holds 1.13 electrons, and the two across it 1.02 each on average; Sn2's valence shell holds 1.37 s and 2.98 p electrons, of which the p orbital along the axis of Vzz holds 1.13 electrons, and the two across it 0.93 each on average. These counts move charge from anions to cations, so they compare only between sites with like neighbours, and to about 0.03 electron. In our tests such counts followed large changes of a gradient, but not always those of about 10%. In a few test crystals an s electron was worth about +3.6 mm/s of shift, and a p electron −0.4."]}, "run_times": {"this_property": ["r²SCAN single point with electric field gradients, 2 runs (14 atoms): 26 s (360 k-points) and 30 s (756 k-points) on 16 vCPUs (Intel Xeon).", "r²SCAN single point (14 atoms, 360 k-points): 17 s on 16 vCPUs (AMD EPYC).", "Together these used 19 vCPU-minutes."]}}